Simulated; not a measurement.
{"formula": "Cu2ZnOsO6", "space_group": "C2/c", "property": "Bader charges", "method": {"name": "r²SCAN+U (U = 3 eV on Cu), with Bader's analysis of the density", "program": "our DFT code", "known_error": "In our tests on over 100 crystals, our DFT code's and VASP's mean charges of an element differed by 0.01 e in the median, and by about 0.3 e at most, in perchlorates, where our DFT code's match a calculation with all the electrons."}, "notes": ["Sites are numbered by element in the order of the structure's list, and are given only where an element's atoms differ by 0.05 e or more.", "A Bader charge is not an oxidation state: in a salt it's usually smaller, and in an alloy it also counts how the atoms share the space.", "Our own script averages the atoms' charges, and gives any maximum of the density on a bond between two like atoms of a non-metal or metalloid to those atoms.", "The values leave out spin–orbit coupling.", "The remaining notes are on the crystal's structure and ground state.", "r²SCAN+U puts Cu's and Ag's filled d levels too high, so such a compound's gap is typically 0.8 to 1.5 eV too narrow, and can close."], "values": {"mean_charges_e": {"Cu": 0.98, "Zn": 1.4, "Os": 2.75, "O": -1.02}, "charges_of_unlike_sites_e": {"O1": -0.97, "O2": -1.16, "O3": -0.93}, "mean_basin_volumes_Å3": {"Cu": 11.8, "Zn": 8.7, "Os": 9.4, "O": 11.8}}, "structure": {"cell": {"a": 9.985, "b": 8.906, "c": 5.135, "beta": 99.35}, "sites": [["Cu", "8f", 0.2008, 0.096, 0.3097], ["Zn", "4e", 0, 0.4215, 0.25], ["Os", "4e", 0, 0.7777, 0.25], ["O", "8f", 0.1059, 0.2481, 0.074], ["O", "8f", 0.1031, 0.3947, 0.6211], ["O", "8f", 0.1147, 0.0896, 0.6363]], "relaxed_in": "r²SCAN+U (U = 3 eV on Cu)", "starting_structure": "a calculated one from the Alexandria database"}, "ground_state": {"method": "r²SCAN+U", "program": "our DFT code", "energy_above_hull_meV_per_atom": 81, "magnetic_order": "none"}, "run_times": {"this_property": ["Our DFT code, r²SCAN+U single point with Bader charges (20 atoms, 180 k-points): 22 s on 16 vCPUs (Intel Xeon)."]}}